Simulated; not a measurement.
{"material": "amorphous Al₀.₆Sm₀.₄O₁.₅ on GaN", "family": "amorphous insulators on GaN and silicon carbide", "design": {"channel": "GaN", "host": "Al", "guest": "Sm", "share": 0.4, "nitrogen": 0}, "what": "one periodic stack of amorphous Al₀.₆Sm₀.₄O₁.₅ and GaN(0001), with two interfaces", "formula": "Al29Ga120Sm19H18N120O81", "method": "Quenched from the melt with the learned potential PET-MAD, and partly relaxed in r²SCAN (our DFT code) with the channel's inner planes held. The barriers use this stack's line-up, HSE06 edges for the channel, and dielectric-dependent PBE0 edges for the vibrating glass. The channel is two mirrored halves, whose backs are capped with hydrogen and face each other across a gap.", "check_against_measurements": {"summary": "Barriers for holes were compared with 18 photoemission values from three groups, mostly of simple oxides on GaN. A change of insulator within one group's values was 0.63 eV off, against 1.03 eV for predicting no change, but among the metal oxides alone it was hardly better than predicting no change. Barriers for electrons failed the same check (1.6 eV off, no better than no change), and oxynitrides, the interface's own dipole and the other properties are unchecked.", "properties": {"barrier for holes": {"bar": "missed, with an error in a change of 0.63 eV, where 0.5 was allowed and predicting no change gives 1.03", "least_change_taken_as_resolved": "0.65 eV"}}, "failed": {"barrier for electrons": "an error in a change of 1.63 eV, against a bar of 0.50 and 1.60 for predicting no change"}}, "known_limit": "Against 12 measured cases on GaN and SiC, ten of this method's conduction edges were within about 0.8 eV, as often high as low. MgO's was about 3 eV too low, and that of an oxide of Al and Ti 1.5 eV too high. So a change in the barrier for electrons between insulators was no better than predicting none. Where our DFT code holds a lanthanide's 4f shell in the core, it uses pslibrary's PAW files with an added f projector. That projector was set by agreement with VASP, so a repeat in VASP isn't wholly independent.", "caveats": ["The learned potential treated Sm as Y. DFT has Sm with its 4f shell in the core, so the edges leave out any 4f levels.", "By our own rule, a cell is partly crystallised if its cations' strongest Bragg peak is over half a perfect crystal's. Glassy ones have 0.15 to 0.4 of it, and some lie between.", "The hybrid's gaps of these glasses can miss those of real films by about 2 eV either way. Silica's is 9.9 eV against a measured 8.9 (Afanas'ev and Stesmans, 2000), and MgO's barriers on GaN are 2.3 eV for holes and 0.1 for electrons, against a measured 1.2 and 2.8 (Supardan and colleagues, 2019)."], "against_photoemission": "This very pair wasn't compared. In the check's Al₂O₃ on GaN, the insulator's conduction edge over the channel's valence edge is 0.13 eV above the median of 3 series of measurements (whose values span 0.8 eV), and the barrier for holes is within 0.1 eV of the median of 2 series of measurements (whose values span 0.8 eV). In the check's Al₀.₆₄Ti₀.₃₆O₁.₆₈ on GaN, the insulator's conduction edge over the channel's valence edge is 1.55 eV above one group's measured value, and the barrier for holes is 0.66 eV above one group's measured value. This design may miss by another amount.", "quench_ps": 13.8, "partly_crystallised": false, "strongest_bragg_peak_of_the_cations": 0.158, "barriers_ev": {"electrons": 1.552, "holes": 1.487}, "r2scan_gap_at_one_k_point_ev": 2.42, "largest_force_left_ev_angstrom": 0.062, "structure_from_learned_potential": {"lattice_angstrom": [[9.567, 5.524, 0.0], [-9.567, 5.524, 0.0], [0.0, 0.0, 46.333]], "sites_fractional": [["Ga", 0.9989, 0.4983, 0.6064], ["Ga", 0.1666, 0.8367, 0.6049], ["Ga", 0.0016, 0.0033, 0.6051], ["Ga", 0.1701, 0.3337, 0.6069], ["Ga", 0.3366, 0.6661, 0.6062], ["Ga", 0.3339, 0.1688, 0.6066], ["Ga", 0.5051, 0.4999, 0.6066], ["Ga", 0.6717, 0.8326, 0.6024], ["Ga", 0.4992, 0.0008, 0.6033], ["Ga", 0.6698, 0.3308, 0.6047], ["Ga", 0.8354, 0.6667, 0.6021], ["Ga", 0.831, 0.1618, 0.6067], ["N", 0.1687, 0.6675, 0.5933], ["N", 0.333, 0.0027, 0.5916], ["N", 0.1692, 0.169, 0.5918], ["N", 0.3373, 0.5, 0.5927], ["N", 0.5006, 0.8325, 0.591], ["N", 0.5012, 0.3319, 0.5922], ["N", 0.666, 0.6637, 0.5904], ["N", 0.8367, 0.002, 0.5908], ["N", 0.6686, 0.1654, 0.5912], ["N", 0.8353, 0.4972, 0.5904], ["N", 0.0005, 0.8365, 0.5906], ["N", 0.0006, 0.3312, 0.5931], ["Ga", 0.1669, 0.6665, 0.5502], ["Ga", 0.3331, 0.0008, 0.5494], ["Ga", 0.1672, 0.1673, 0.5498], ["Ga", 0.3339, 0.4997, 0.5501], ["Ga", 0.4994, 0.8328, 0.5492], ["Ga", 0.4998, 0.333, 0.5499], ["Ga", 0.6658, 0.6655, 0.5488], ["Ga", 0.8344, 0.0011, 0.5491], ["Ga", 0.6677, 0.1669, 0.5493], ["Ga", 0.8338, 0.4991, 0.549], ["Ga", 0.0003, 0.8344, 0.549], ["Ga", 0.0001, 0.3329, 0.5504], ["N", 0.0, 0.5, 0.5357], ["N", 0.1667, 0.8333, 0.5357], ["N", 0.0, 0.0, 0.5357], ["N", 0.1667, 0.3333, 0.5357], ["N", 0.3333, 0.6667, 0.5357], ["N", 0.3333, 0.1667, 0.5357], ["N", 0.5, 0.5, 0.5357], ["N", 0.6667, 0.8333, 0.5357], ["N", 0.5, 0.0, 0.5357], ["N", 0.6667, 0.3333, 0.5357], ["N", 0.8333, 0.6667, 0.5357], ["N", 0.8333, 0.1667, 0.5357], ["Ga", 0.0, 0.5, 0.4935], ["Ga", 0.1667, 0.8333, 0.4935], ["Ga", 0.0, 0.0, 0.4935], ["Ga", 0.1667, 0.3333, 0.4935], ["Ga", 0.3333, 0.6667, 0.4935], ["Ga", 0.3333, 0.1667, 0.4935], ["Ga", 0.5, 0.5, 0.4935], ["Ga", 0.6667, 0.8333, 0.4935], ["Ga", 0.5, 0.0, 0.4935], ["Ga", 0.6667, 0.3333, 0.4935], ["Ga", 0.8333, 0.6667, 0.4935], ["Ga", 0.8333, 0.1667, 0.4935], ["N", 0.1667, 0.6667, 0.4796], ["N", 0.3333, 1.0, 0.4796], ["N", 0.1667, 0.1667, 0.4796], ["N", 0.3333, 0.5, 0.4796], ["N", 0.5, 0.8333, 0.4796], ["N", 0.5, 0.3333, 0.4796], ["N", 0.6667, 0.6667, 0.4796], ["N", 0.8333, 1.0, 0.4796], ["N", 0.6667, 0.1667, 0.4796], ["N", 0.8333, 0.5, 0.4796], ["N", 0.0, 0.8333, 0.4796], ["N", 1.0, 0.3333, 0.4796], ["Ga", 0.1667, 0.6667, 0.4374], ["Ga", 0.3333, 1.0, 0.4374], ["Ga", 0.1667, 0.1667, 0.4374], ["Ga", 0.3333, 0.5, 0.4374], ["Ga", 0.5, 0.8333, 0.4374], ["Ga", 0.5, 0.3333, 0.4374], ["Ga", 0.6667, 0.6667, 0.4374], ["Ga", 0.8333, 1.0, 0.4374], ["Ga", 0.6667, 0.1667, 0.4374], ["Ga", 0.8333, 0.5, 0.4374], ["Ga", 0.0, 0.8333, 0.4374], ["Ga", 1.0, 0.3333, 0.4374], ["N", 0.0, 0.5, 0.4236], ["N", 0.1667, 0.8333, 0.4236], ["N", 0.0, 0.0, 0.4236], ["N", 0.1667, 0.3333, 0.4236], ["N", 0.3333, 0.6667, 0.4236], ["N", 0.3333, 0.1667, 0.4236], ["N", 0.5, 0.5, 0.4236], ["N", 0.6667, 0.8333, 0.4236], ["N", 0.5, 0.0, 0.4236], ["N", 0.6667, 0.3333, 0.4236], ["N", 0.8333, 0.6667, 0.4236], ["N", 0.8333, 0.1667, 0.4236], ["Ga", 0.0, 0.5, 0.3813], ["Ga", 0.1667, 0.8333, 0.3813], ["Ga", 0.0, 0.0, 0.3813], ["Ga", 0.1667, 0.3333, 0.3813], ["Ga", 0.3333, 0.6667, 0.3813], ["Ga", 0.3333, 0.1667, 0.3813], ["Ga", 0.5, 0.5, 0.3813], ["Ga", 0.6667, 0.8333, 0.3813], ["Ga", 0.5, 0.0, 0.3813], ["Ga", 0.6667, 0.3333, 0.3813], ["Ga", 0.8333, 0.6667, 0.3813], ["Ga", 0.8333, 0.1667, 0.3813], ["N", 0.1667, 0.6667, 0.3675], ["N", 0.3333, 1.0, 0.3675], ["N", 0.1667, 0.1667, 0.3675], ["N", 0.3333, 0.5, 0.3675], ["N", 0.5, 0.8333, 0.3675], ["N", 0.5, 0.3333, 0.3675], ["N", 0.6667, 0.6667, 0.3675], ["N", 0.8333, 1.0, 0.3675], ["N", 0.6667, 0.1667, 0.3675], ["N", 0.8333, 0.5, 0.3675], ["N", 0.0, 0.8333, 0.3675], ["N", 1.0, 0.3333, 0.3675], ["H", 0.3333, 1.0, 0.3455], ["H", 0.1667, 0.1667, 0.3455], ["H", 0.3333, 0.5, 0.3455], ["H", 0.5, 0.8333, 0.3455], ["H", 0.6667, 0.6667, 0.3455], ["H", 0.6667, 0.1667, 0.3455], ["H", 0.8333, 0.5, 0.3455], ["H", 0.0, 0.8333, 0.3455], ["H", 1.0, 0.3333, 0.3455], ["Ga", 0.9974, 0.4976, 0.0002], ["Ga", 0.1681, 0.8334, 0.9996], ["Ga", 0.0082, 0.0, 0.0002], ["Ga", 0.1697, 0.3331, 0.9969], ["Ga", 0.3319, 0.67, 0.9982], ["Ga", 0.3417, 0.1723, 0.0018], ["Ga", 0.5023, 0.5037, 1.0], ["Ga", 0.6687, 0.8371, 0.0005], ["Ga", 0.502, 0.0025, 0.0041], ["Ga", 0.6658, 0.3301, 0.0017], ["Ga", 0.8349, 0.6667, 0.0038], ["Ga", 0.8369, 0.1625, 0.9972], ["N", 0.1642, 0.6656, 0.0136], ["N", 0.3336, 0.0008, 0.015], ["N", 0.1725, 0.1712, 0.0136], ["N", 0.3323, 0.5027, 0.0123], ["N", 0.4988, 0.832, 0.0142], ["N", 0.5042, 0.3386, 0.0149], ["N", 0.6672, 0.6702, 0.0145], ["N", 0.8399, 0.0003, 0.0136], ["N", 0.6737, 0.167, 0.0143], ["N", 0.8323, 0.4962, 0.0153], ["N", 0.0042, 0.8336, 0.0146], ["N", 0.0012, 0.3304, 0.0119], ["Ga", 0.1665, 0.6667, 0.0557], ["Ga", 0.3325, 0.9998, 0.0567], ["Ga", 0.1674, 0.1681, 0.0557], ["Ga", 0.3325, 0.5001, 0.055], ["Ga", 0.4994, 0.8318, 0.0562], ["Ga", 0.5007, 0.3344, 0.0566], ["Ga", 0.6661, 0.6671, 0.0563], ["Ga", 0.8344, 0.0005, 0.0557], ["Ga", 0.669, 0.1673, 0.0563], ["Ga", 0.8336, 0.4991, 0.0568], ["Ga", 0.0014, 0.8341, 0.0565], ["Ga", 0.0003, 0.3323, 0.0549], ["N", 0.0, 0.5, 0.0699], ["N", 0.1667, 0.8333, 0.0699], ["N", 0.0, 0.0, 0.0699], ["N", 0.1667, 0.3333, 0.0699], ["N", 0.3333, 0.6667, 0.0699], ["N", 0.3333, 0.1667, 0.0699], ["N", 0.5, 0.5, 0.0699], ["N", 0.6667, 0.8333, 0.0699], ["N", 0.5, 0.0, 0.0699], ["N", 0.6667, 0.3333, 0.0699], ["N", 0.8333, 0.6667, 0.0699], ["N", 0.8333, 0.1667, 0.0699], ["Ga", 0.0, 0.5, 0.1121], ["Ga", 0.1667, 0.8333, 0.1121], ["Ga", 0.0, 0.0, 0.1121], ["Ga", 0.1667, 0.3333, 0.1121], ["Ga", 0.3333, 0.6667, 0.1121], ["Ga", 0.3333, 0.1667, 0.1121], ["Ga", 0.5, 0.5, 0.1121], ["Ga", 0.6667, 0.8333, 0.1121], ["Ga", 0.5, 0.0, 0.1121], ["Ga", 0.6667, 0.3333, 0.1121], ["Ga", 0.8333, 0.6667, 0.1121], ["Ga", 0.8333, 0.1667, 0.1121], ["N", 0.1667, 0.6667, 0.1259], ["N", 0.3333, 1.0, 0.1259], ["N", 0.1667, 0.1667, 0.1259], ["N", 0.3333, 0.5, 0.1259], ["N", 0.5, 0.8333, 0.1259], ["N", 0.5, 0.3333, 0.1259], ["N", 0.6667, 0.6667, 0.1259], ["N", 0.8333, 1.0, 0.1259], ["N", 0.6667, 0.1667, 0.1259], ["N", 0.8333, 0.5, 0.1259], ["N", 0.0, 0.8333, 0.1259], ["N", 1.0, 0.3333, 0.1259], ["Ga", 0.1667, 0.6667, 0.1682], ["Ga", 0.3333, 1.0, 0.1682], ["Ga", 0.1667, 0.1667, 0.1682], ["Ga", 0.3333, 0.5, 0.1682], ["Ga", 0.5, 0.8333, 0.1682], ["Ga", 0.5, 0.3333, 0.1682], ["Ga", 0.6667, 0.6667, 0.1682], ["Ga", 0.8333, 1.0, 0.1682], ["Ga", 0.6667, 0.1667, 0.1682], ["Ga", 0.8333, 0.5, 0.1682], ["Ga", 0.0, 0.8333, 0.1682], ["Ga", 1.0, 0.3333, 0.1682], ["N", 0.0, 0.5, 0.182], ["N", 0.1667, 0.8333, 0.182], ["N", 0.0, 0.0, 0.182], ["N", 0.1667, 0.3333, 0.182], ["N", 0.3333, 0.6667, 0.182], ["N", 0.3333, 0.1667, 0.182], ["N", 0.5, 0.5, 0.182], ["N", 0.6667, 0.8333, 0.182], ["N", 0.5, 0.0, 0.182], ["N", 0.6667, 0.3333, 0.182], ["N", 0.8333, 0.6667, 0.182], ["N", 0.8333, 0.1667, 0.182], ["Ga", 0.0, 0.5, 0.2242], ["Ga", 0.1667, 0.8333, 0.2242], ["Ga", 0.0, 0.0, 0.2242], ["Ga", 0.1667, 0.3333, 0.2242], ["Ga", 0.3333, 0.6667, 0.2242], ["Ga", 0.3333, 0.1667, 0.2242], ["Ga", 0.5, 0.5, 0.2242], ["Ga", 0.6667, 0.8333, 0.2242], ["Ga", 0.5, 0.0, 0.2242], ["Ga", 0.6667, 0.3333, 0.2242], ["Ga", 0.8333, 0.6667, 0.2242], ["Ga", 0.8333, 0.1667, 0.2242], ["N", 0.1667, 0.6667, 0.238], ["N", 0.3333, 1.0, 0.238], ["N", 0.1667, 0.1667, 0.238], ["N", 0.3333, 0.5, 0.238], ["N", 0.5, 0.8333, 0.238], ["N", 0.5, 0.3333, 0.238], ["N", 0.6667, 0.6667, 0.238], ["N", 0.8333, 1.0, 0.238], ["N", 0.6667, 0.1667, 0.238], ["N", 0.8333, 0.5, 0.238], ["N", 0.0, 0.8333, 0.238], ["N", 1.0, 0.3333, 0.238], ["H", 0.3333, 1.0, 0.26], ["H", 0.1667, 0.1667, 0.26], ["H", 0.3333, 0.5, 0.26], ["H", 0.5, 0.8333, 0.26], ["H", 0.6667, 0.6667, 0.26], ["H", 0.6667, 0.1667, 0.26], ["H", 0.8333, 0.5, 0.26], ["H", 0.0, 0.8333, 0.26], ["H", 1.0, 0.3333, 0.26], ["O", 0.5012, 0.9871, 0.6429], ["O", 0.4357, 0.2226, 0.7558], ["O", 0.6669, 0.1901, 0.7547], ["O", 0.8065, 0.3532, 0.8721], ["Al", 0.3604, 0.867, 0.9434], ["O", 0.8239, 0.6417, 0.6408], ["O", 0.3023, 0.7705, 0.8508], ["O", 0.2044, 0.6123, 0.8058], ["O", 0.1498, 0.8875, 0.7437], ["O", 0.0777, 0.1398, 0.8449], ["O", 0.0874, 0.6019, 0.8978], ["Sm", 0.049, 0.4493, 0.8647], ["Al", 0.7986, 0.2206, 0.8942], ["O", 0.6563, 0.1377, 0.9184], ["Al", 0.5734, 0.8117, 0.7173], ["O", 0.2489, 0.0453, 0.694], ["Al", 0.7809, 0.6048, 0.7692], ["Sm", 0.3557, 0.5014, 0.6749], ["O", 0.9861, 0.0452, 0.7283], ["Al", 0.5298, 0.1793, 0.9382], ["O", 0.4196, 0.0359, 0.8489], ["Al", 0.6838, 0.4908, 0.6568], ["O", 0.7216, 0.6933, 0.7912], ["O", 0.365, 0.3295, 0.8689], ["Al", 0.2194, 0.0317, 0.9457], ["O", 0.1629, 0.4789, 0.6967], ["O", 0.9686, 0.4876, 0.9603], ["O", 0.2779, 0.4752, 0.8424], ["O", 0.4376, 0.9874, 0.7239], ["O", 0.6438, 0.5043, 0.7416], ["O", 0.6833, 0.7488, 0.7034], ["O", 0.8484, 0.6612, 0.8641], ["O", 0.0077, 0.0185, 0.6454], ["O", 0.4988, 0.8655, 0.9206], ["O", 0.1945, 0.1319, 0.9171], ["O", 0.3618, 0.0109, 0.9213], ["O", 0.6736, 0.8419, 0.6419], ["Al", 0.5133, 0.0789, 0.8154], ["Sm", 0.736, 0.7724, 0.8658], ["Sm", 0.1487, 0.5044, 0.9324], ["O", 0.9814, 0.2916, 0.9025], ["Sm", 0.1167, 0.7231, 0.7806], ["O", 0.997, 0.0169, 0.7863], ["O", 0.6651, 0.0651, 0.8142], ["Al", 0.5611, 0.5913, 0.8089], ["O", 0.4955, 0.7212, 0.8619], ["O", 0.8569, 0.861, 0.9082], ["O", 0.8743, 0.7325, 0.7414], ["Al", 0.1056, 0.0347, 0.815], ["Sm", 0.3293, 0.1231, 0.8835], ["O", 0.1823, 0.352, 0.6468], ["O", 0.5074, 0.5137, 0.9607], ["O", 0.3707, 0.1772, 0.9618], ["O", 0.5742, 0.2611, 0.8086], ["Sm", 0.7409, 0.919, 0.7903], ["Al", 0.4349, 0.2782, 0.7921], ["Al", 0.2473, 0.2976, 0.8402], ["Al", 0.2347, 0.6371, 0.7147], ["Al", 0.6456, 0.9928, 0.9441], ["Al", 0.2652, 0.9181, 0.7147], ["Al", 0.1358, 0.9881, 0.6624], ["O", 0.6678, 0.3259, 0.9612], ["O", 0.2019, 0.8678, 0.9596], ["O", 0.5394, 0.2534, 0.6975], ["Al", 0.5108, 0.3435, 0.727], ["O", 0.1682, 0.3137, 0.7653], ["O", 0.3055, 0.1549, 0.6467], ["O", 0.6623, 0.8489, 0.9606], ["Al", 0.5233, 0.8463, 0.6535], ["O", 0.821, 0.1761, 0.7037], ["O", 0.2934, 0.4886, 0.9015], ["O", 0.3796, 0.6814, 0.6463], ["O", 0.7703, 0.0647, 0.8755], ["Al", 0.7421, 0.6392, 0.7153], ["Al", 0.482, 0.0846, 0.7554], ["Al", 0.3507, 0.6649, 0.8307], ["O", 0.7728, 0.5421, 0.6903], ["O", 0.1711, 0.3325, 0.9564], ["Al", 0.2378, 0.8824, 0.8448], ["O", 0.0542, 0.0063, 0.9616], ["Sm", 0.6371, 0.1447, 0.6757], ["O", 0.9871, 0.8628, 0.6896], ["O", 0.5767, 0.5543, 0.8447], ["O", 0.1414, 0.8511, 0.6438], ["O", 0.5253, 0.4882, 0.6472], ["Sm", 0.2899, 0.5247, 0.7722], ["O", 0.8836, 0.5396, 0.7831], ["O", 0.3049, 0.6938, 0.959], ["O", 0.4079, 0.6632, 0.7183], ["O", 0.6641, 0.9291, 0.745], ["O", 0.2807, 0.1922, 0.8142], ["O", 0.8215, 0.936, 0.8333], ["Sm", 0.0004, 0.3296, 0.67], ["Sm", 0.6889, 0.6875, 0.9376], ["Sm", 0.8018, 0.2894, 0.7959], ["O", 0.8239, 0.1174, 0.9574], ["Sm", 0.989, 0.7333, 0.8988], ["O", 0.7951, 0.5413, 0.9162], ["Al", 0.8926, 0.1106, 0.8452], ["O", 0.3869, 0.3545, 0.7029], ["O", 0.5684, 0.5726, 0.8994], ["Al", 0.4278, 0.5323, 0.8731], ["Sm", 0.8297, 0.9512, 0.6764], ["O", 0.5112, 0.0131, 0.9637], ["O", 0.1991, 0.7556, 0.697], ["O", 0.4811, 0.6955, 0.8032], ["O", 0.9941, 0.4961, 0.6466], ["Al", 0.377, 0.2134, 0.6816], ["Al", 0.7595, 0.1154, 0.7389], ["Sm", 0.3703, 0.3705, 0.9284], ["Sm", 0.6712, 0.45, 0.8771], ["O", 0.4045, 0.9875, 0.7867], ["Al", 0.815, 0.4888, 0.9501], ["O", 0.5963, 0.9185, 0.6873], ["O", 0.939, 0.277, 0.8308], ["Sm", 0.5141, 0.9167, 0.8766], ["O", 0.8269, 0.6437, 0.965], ["O", 0.8211, 0.1507, 0.6469], ["O", 0.1828, 0.6234, 0.7499], ["O", 0.6683, 0.3304, 0.6449], ["O", 0.1363, 0.8894, 0.8161], ["O", 0.8751, 0.1592, 0.7684], ["Al", 0.0293, 0.1493, 0.7604], ["O", 0.1594, 0.9089, 0.8746], ["Al", 0.0098, 0.8998, 0.7282], ["Sm", 0.9978, 0.6716, 0.6706], ["Sm", 0.9826, 0.0987, 0.9279], ["O", 0.4511, 0.4429, 0.7894], ["O", 0.5108, 0.2823, 0.9101]]}, "structure_after_r2scan": {"lattice_angstrom": [[9.567, 5.524, 0.0], [-9.567, 5.524, 0.0], [0.0, 0.0, 46.333]], "sites_fractional": [["Ga", 0.9962, 0.496, 0.6052], ["Ga", 0.1646, 0.8363, 0.6048], ["Ga", 0.9996, 0.0029, 0.6051], ["Ga", 0.1698, 0.333, 0.6066], ["Ga", 0.3342, 0.6668, 0.605], ["Ga", 0.3322, 0.168, 0.6064], ["Ga", 0.5039, 0.4985, 0.6064], ["Ga", 0.6693, 0.8311, 0.6026], ["Ga", 0.4976, 0.0014, 0.6028], ["Ga", 0.6685, 0.3306, 0.6047], ["Ga", 0.834, 0.6657, 0.6025], ["Ga", 0.8273, 0.1593, 0.6066], ["N", 0.166, 0.667, 0.5927], ["N", 0.3309, 0.0019, 0.5913], ["N", 0.1675, 0.168, 0.5916], ["N", 0.3366, 0.5, 0.5926], ["N", 0.4999, 0.8334, 0.5905], ["N", 0.4997, 0.331, 0.592], ["N", 0.6647, 0.6629, 0.5905], ["N", 0.8343, 0.0001, 0.5908], ["N", 0.6671, 0.1656, 0.5909], ["N", 0.8332, 0.4967, 0.5901], ["N", 0.9985, 0.836, 0.5906], ["N", 0.9992, 0.3287, 0.5929], ["Ga", 0.1664, 0.6667, 0.55], ["Ga", 0.3327, 0.0008, 0.5494], ["Ga", 0.167, 0.1672, 0.5498], ["Ga", 0.334, 0.4997, 0.5501], ["Ga", 0.4998, 0.8332, 0.549], ["Ga", 0.4997, 0.3329, 0.5499], ["Ga", 0.6658, 0.6655, 0.5489], ["Ga", 0.8342, 0.0009, 0.5492], ["Ga", 0.6676, 0.1671, 0.5492], ["Ga", 0.8333, 0.4991, 0.5489], ["Ga", 0.9998, 0.8342, 0.5491], ["Ga", 0.9999, 0.3322, 0.5504], ["N", 0.0, 0.5, 0.5357], ["N", 0.1667, 0.8333, 0.5357], ["N", 0.0, 0.0, 0.5357], ["N", 0.1667, 0.3333, 0.5357], ["N", 0.3333, 0.6667, 0.5357], ["N", 0.3333, 0.1667, 0.5357], ["N", 0.5, 0.5, 0.5357], ["N", 0.6667, 0.8333, 0.5357], ["N", 0.5, 0.0, 0.5357], ["N", 0.6667, 0.3333, 0.5357], ["N", 0.8333, 0.6667, 0.5357], ["N", 0.8333, 0.1667, 0.5357], ["Ga", 0.0, 0.5, 0.4935], ["Ga", 0.1667, 0.8333, 0.4935], ["Ga", 0.0, 0.0, 0.4935], ["Ga", 0.1667, 0.3333, 0.4935], ["Ga", 0.3333, 0.6667, 0.4935], ["Ga", 0.3333, 0.1667, 0.4935], ["Ga", 0.5, 0.5, 0.4935], ["Ga", 0.6667, 0.8333, 0.4935], ["Ga", 0.5, 0.0, 0.4935], ["Ga", 0.6667, 0.3333, 0.4935], ["Ga", 0.8333, 0.6667, 0.4935], ["Ga", 0.8333, 0.1667, 0.4935], ["N", 0.1667, 0.6667, 0.4796], ["N", 0.3333, 1.0, 0.4796], ["N", 0.1667, 0.1667, 0.4796], ["N", 0.3333, 0.5, 0.4796], ["N", 0.5, 0.8333, 0.4796], ["N", 0.5, 0.3333, 0.4796], ["N", 0.6667, 0.6667, 0.4796], ["N", 0.8333, 1.0, 0.4796], ["N", 0.6667, 0.1667, 0.4796], ["N", 0.8333, 0.5, 0.4796], ["N", 0.0, 0.8333, 0.4796], ["N", 1.0, 0.3333, 0.4796], ["Ga", 0.1667, 0.6667, 0.4374], ["Ga", 0.3333, 1.0, 0.4374], ["Ga", 0.1667, 0.1667, 0.4374], ["Ga", 0.3333, 0.5, 0.4374], ["Ga", 0.5, 0.8333, 0.4374], ["Ga", 0.5, 0.3333, 0.4374], ["Ga", 0.6667, 0.6667, 0.4374], ["Ga", 0.8333, 1.0, 0.4374], ["Ga", 0.6667, 0.1667, 0.4374], ["Ga", 0.8333, 0.5, 0.4374], ["Ga", 0.0, 0.8333, 0.4374], ["Ga", 1.0, 0.3333, 0.4374], ["N", 0.0, 0.5, 0.4236], ["N", 0.1667, 0.8333, 0.4236], ["N", 0.0, 0.0, 0.4236], ["N", 0.1667, 0.3333, 0.4236], ["N", 0.3333, 0.6667, 0.4236], ["N", 0.3333, 0.1667, 0.4236], ["N", 0.5, 0.5, 0.4236], ["N", 0.6667, 0.8333, 0.4236], ["N", 0.5, 0.0, 0.4236], ["N", 0.6667, 0.3333, 0.4236], ["N", 0.8333, 0.6667, 0.4236], ["N", 0.8333, 0.1667, 0.4236], ["Ga", 0.0, 0.5, 0.3813], ["Ga", 0.1667, 0.8333, 0.3813], ["Ga", 0.0, 0.0, 0.3813], ["Ga", 0.1667, 0.3333, 0.3813], ["Ga", 0.3333, 0.6667, 0.3813], ["Ga", 0.3333, 0.1667, 0.3813], ["Ga", 0.5, 0.5, 0.3813], ["Ga", 0.6667, 0.8333, 0.3813], ["Ga", 0.5, 0.0, 0.3813], ["Ga", 0.6667, 0.3333, 0.3813], ["Ga", 0.8333, 0.6667, 0.3813], ["Ga", 0.8333, 0.1667, 0.3813], ["N", 0.1667, 0.6667, 0.3675], ["N", 0.3333, 1.0, 0.3675], ["N", 0.1667, 0.1667, 0.3675], ["N", 0.3333, 0.5, 0.3675], ["N", 0.5, 0.8333, 0.3675], ["N", 0.5, 0.3333, 0.3675], ["N", 0.6667, 0.6667, 0.3675], ["N", 0.8333, 1.0, 0.3675], ["N", 0.6667, 0.1667, 0.3675], ["N", 0.8333, 0.5, 0.3675], ["N", 0.0, 0.8333, 0.3675], ["N", 1.0, 0.3333, 0.3675], ["H", 0.3333, 1.0, 0.3455], ["H", 0.1667, 0.1667, 0.3455], ["H", 0.3333, 0.5, 0.3455], ["H", 0.5, 0.8333, 0.3455], ["H", 0.6667, 0.6667, 0.3455], ["H", 0.6667, 0.1667, 0.3455], ["H", 0.8333, 0.5, 0.3455], ["H", 0.0, 0.8333, 0.3455], ["H", 1.0, 0.3333, 0.3455], ["Ga", 0.9938, 0.4974, 0.0012], ["Ga", 0.1668, 0.8333, 0.9992], ["Ga", 0.0078, 0.0003, 0.0001], ["Ga", 0.1681, 0.3321, 0.9974], ["Ga", 0.3325, 0.6722, 0.9991], ["Ga", 0.3396, 0.1718, 0.0014], ["Ga", 0.4987, 0.502, 0.0006], ["Ga", 0.6682, 0.8398, 0.0016], ["Ga", 0.5007, 0.0032, 0.004], ["Ga", 0.6629, 0.3289, 0.002], ["Ga", 0.834, 0.6672, 0.0034], ["Ga", 0.8354, 0.1636, 0.998], ["N", 0.1627, 0.666, 0.0136], ["N", 0.332, 0.0006, 0.0148], ["N", 0.1717, 0.1709, 0.0138], ["N", 0.3302, 0.5031, 0.0128], ["N", 0.4984, 0.8342, 0.0149], ["N", 0.5019, 0.3374, 0.015], ["N", 0.666, 0.6705, 0.0143], ["N", 0.8408, 0.0019, 0.014], ["N", 0.6719, 0.1671, 0.0146], ["N", 0.8288, 0.4964, 0.0155], ["N", 0.0033, 0.8332, 0.0145], ["N", 0.0004, 0.3314, 0.0124], ["Ga", 0.1663, 0.667, 0.0557], ["Ga", 0.3322, 0.9998, 0.0565], ["Ga", 0.1673, 0.1679, 0.0558], ["Ga", 0.332, 0.5001, 0.0552], ["Ga", 0.4993, 0.8324, 0.0566], ["Ga", 0.5002, 0.334, 0.0566], ["Ga", 0.666, 0.6671, 0.0563], ["Ga", 0.8349, 0.0008, 0.0558], ["Ga", 0.6687, 0.1673, 0.0565], ["Ga", 0.8329, 0.4992, 0.0569], ["Ga", 0.0013, 0.8341, 0.0563], ["Ga", 0.0002, 0.3324, 0.0551], ["N", 0.0, 0.5, 0.0699], ["N", 0.1667, 0.8333, 0.0699], ["N", 0.0, 0.0, 0.0699], ["N", 0.1667, 0.3333, 0.0699], ["N", 0.3333, 0.6667, 0.0699], ["N", 0.3333, 0.1667, 0.0699], ["N", 0.5, 0.5, 0.0699], ["N", 0.6667, 0.8333, 0.0699], ["N", 0.5, 0.0, 0.0699], ["N", 0.6667, 0.3333, 0.0699], ["N", 0.8333, 0.6667, 0.0699], ["N", 0.8333, 0.1667, 0.0699], ["Ga", 0.0, 0.5, 0.1121], ["Ga", 0.1667, 0.8333, 0.1121], ["Ga", 0.0, 0.0, 0.1121], ["Ga", 0.1667, 0.3333, 0.1121], ["Ga", 0.3333, 0.6667, 0.1121], ["Ga", 0.3333, 0.1667, 0.1121], ["Ga", 0.5, 0.5, 0.1121], ["Ga", 0.6667, 0.8333, 0.1121], ["Ga", 0.5, 0.0, 0.1121], ["Ga", 0.6667, 0.3333, 0.1121], ["Ga", 0.8333, 0.6667, 0.1121], ["Ga", 0.8333, 0.1667, 0.1121], ["N", 0.1667, 0.6667, 0.1259], ["N", 0.3333, 1.0, 0.1259], ["N", 0.1667, 0.1667, 0.1259], ["N", 0.3333, 0.5, 0.1259], ["N", 0.5, 0.8333, 0.1259], ["N", 0.5, 0.3333, 0.1259], ["N", 0.6667, 0.6667, 0.1259], ["N", 0.8333, 1.0, 0.1259], ["N", 0.6667, 0.1667, 0.1259], ["N", 0.8333, 0.5, 0.1259], ["N", 0.0, 0.8333, 0.1259], ["N", 1.0, 0.3333, 0.1259], ["Ga", 0.1667, 0.6667, 0.1682], ["Ga", 0.3333, 1.0, 0.1682], ["Ga", 0.1667, 0.1667, 0.1682], ["Ga", 0.3333, 0.5, 0.1682], ["Ga", 0.5, 0.8333, 0.1682], ["Ga", 0.5, 0.3333, 0.1682], ["Ga", 0.6667, 0.6667, 0.1682], ["Ga", 0.8333, 1.0, 0.1682], ["Ga", 0.6667, 0.1667, 0.1682], ["Ga", 0.8333, 0.5, 0.1682], ["Ga", 0.0, 0.8333, 0.1682], ["Ga", 1.0, 0.3333, 0.1682], ["N", 0.0, 0.5, 0.182], ["N", 0.1667, 0.8333, 0.182], ["N", 0.0, 0.0, 0.182], ["N", 0.1667, 0.3333, 0.182], ["N", 0.3333, 0.6667, 0.182], ["N", 0.3333, 0.1667, 0.182], ["N", 0.5, 0.5, 0.182], ["N", 0.6667, 0.8333, 0.182], ["N", 0.5, 0.0, 0.182], ["N", 0.6667, 0.3333, 0.182], ["N", 0.8333, 0.6667, 0.182], ["N", 0.8333, 0.1667, 0.182], ["Ga", 0.0, 0.5, 0.2242], ["Ga", 0.1667, 0.8333, 0.2242], ["Ga", 0.0, 0.0, 0.2242], ["Ga", 0.1667, 0.3333, 0.2242], ["Ga", 0.3333, 0.6667, 0.2242], ["Ga", 0.3333, 0.1667, 0.2242], ["Ga", 0.5, 0.5, 0.2242], ["Ga", 0.6667, 0.8333, 0.2242], ["Ga", 0.5, 0.0, 0.2242], ["Ga", 0.6667, 0.3333, 0.2242], ["Ga", 0.8333, 0.6667, 0.2242], ["Ga", 0.8333, 0.1667, 0.2242], ["N", 0.1667, 0.6667, 0.238], ["N", 0.3333, 1.0, 0.238], ["N", 0.1667, 0.1667, 0.238], ["N", 0.3333, 0.5, 0.238], ["N", 0.5, 0.8333, 0.238], ["N", 0.5, 0.3333, 0.238], ["N", 0.6667, 0.6667, 0.238], ["N", 0.8333, 1.0, 0.238], ["N", 0.6667, 0.1667, 0.238], ["N", 0.8333, 0.5, 0.238], ["N", 0.0, 0.8333, 0.238], ["N", 1.0, 0.3333, 0.238], ["H", 0.3333, 1.0, 0.26], ["H", 0.1667, 0.1667, 0.26], ["H", 0.3333, 0.5, 0.26], ["H", 0.5, 0.8333, 0.26], ["H", 0.6667, 0.6667, 0.26], ["H", 0.6667, 0.1667, 0.26], ["H", 0.8333, 0.5, 0.26], ["H", 0.0, 0.8333, 0.26], ["H", 1.0, 0.3333, 0.26], ["O", 0.4956, 0.9883, 0.6423], ["O", 0.433, 0.2252, 0.7558], ["O", 0.6675, 0.1933, 0.7552], ["O", 0.7972, 0.3457, 0.8695], ["Al", 0.3617, 0.869, 0.943], ["O", 0.8213, 0.6386, 0.641], ["O", 0.2408, 0.7162, 0.8512], ["O", 0.209, 0.6182, 0.8014], ["O", 0.1499, 0.8964, 0.743], ["O", 0.0854, 0.1402, 0.8468], ["O", 0.0793, 0.6057, 0.9022], ["Sm", 0.0753, 0.4734, 0.8658], ["Al", 0.8037, 0.2308, 0.8942], ["O", 0.6568, 0.1399, 0.9178], ["Al", 0.5637, 0.8072, 0.7179], ["O", 0.2403, 0.0542, 0.6938], ["Al", 0.7693, 0.5999, 0.7695], ["Sm", 0.3587, 0.5145, 0.6746], ["O", 0.9717, 0.0373, 0.7284], ["Al", 0.5248, 0.178, 0.9379], ["O", 0.3979, 0.0006, 0.8473], ["Al", 0.6813, 0.4883, 0.6571], ["O", 0.7158, 0.6916, 0.7916], ["O", 0.3643, 0.3369, 0.8683], ["Al", 0.2175, 0.0309, 0.9452], ["O", 0.158, 0.5006, 0.693], ["O", 0.9583, 0.4851, 0.9618], ["O", 0.2797, 0.4772, 0.8392], ["O", 0.4439, 0.0114, 0.7211], ["O", 0.6343, 0.5052, 0.7416], ["O", 0.668, 0.7383, 0.7043], ["O", 0.8503, 0.666, 0.8663], ["O", 0.005, 0.0205, 0.6454], ["O", 0.503, 0.8678, 0.921], ["O", 0.1893, 0.1256, 0.9163], ["O", 0.3619, 0.01, 0.9207], ["O", 0.6634, 0.8357, 0.6419], ["Al", 0.4965, 0.0647, 0.8146], ["Sm", 0.7383, 0.7793, 0.866], ["Sm", 0.1435, 0.5057, 0.9349], ["O", 0.9796, 0.3029, 0.9052], ["Sm", 0.1025, 0.722, 0.7794], ["O", 0.9976, 0.0135, 0.7862], ["O", 0.6496, 0.055, 0.8175], ["Al", 0.5541, 0.5921, 0.8087], ["O", 0.4801, 0.7271, 0.86], ["O", 0.8477, 0.8648, 0.9098], ["O", 0.8714, 0.7279, 0.7418], ["Al", 0.1014, 0.0319, 0.8156], ["Sm", 0.3224, 0.1189, 0.8805], ["O", 0.1865, 0.3512, 0.6465], ["O", 0.495, 0.5065, 0.9615], ["O", 0.3675, 0.175, 0.9615], ["O", 0.5577, 0.2488, 0.8104], ["Sm", 0.7262, 0.9152, 0.7913], ["Al", 0.429, 0.2754, 0.7922], ["Al", 0.248, 0.3007, 0.839], ["Al", 0.2289, 0.6469, 0.7144], ["Al", 0.6449, 0.9986, 0.9448], ["Al", 0.2675, 0.9345, 0.7143], ["Al", 0.1298, 0.986, 0.6623], ["O", 0.6596, 0.3225, 0.9616], ["O", 0.1997, 0.8663, 0.9589], ["O", 0.5309, 0.2699, 0.6963], ["Al", 0.4971, 0.347, 0.7271], ["O", 0.1639, 0.3049, 0.7633], ["O", 0.3021, 0.154, 0.6461], ["O", 0.658, 0.8563, 0.9623], ["Al", 0.5162, 0.8475, 0.6525], ["O", 0.8143, 0.1654, 0.704], ["O", 0.2731, 0.4884, 0.8971], ["O", 0.3701, 0.6866, 0.6447], ["O", 0.7887, 0.0734, 0.8777], ["Al", 0.7382, 0.6373, 0.7154], ["Al", 0.4843, 0.0924, 0.7545], ["Al", 0.342, 0.6652, 0.8286], ["O", 0.7695, 0.5402, 0.6907], ["O", 0.1653, 0.3246, 0.9572], ["Al", 0.2117, 0.8549, 0.8468], ["O", 0.0535, 0.004, 0.9617], ["Sm", 0.6216, 0.1414, 0.6778], ["O", 0.9819, 0.86, 0.6898], ["O", 0.5719, 0.5622, 0.8446], ["O", 0.1378, 0.8509, 0.6436], ["O", 0.5231, 0.4854, 0.647], ["Sm", 0.2866, 0.5241, 0.7683], ["O", 0.8664, 0.5317, 0.7848], ["O", 0.3123, 0.7017, 0.9602], ["O", 0.3962, 0.6628, 0.7217], ["O", 0.6542, 0.9293, 0.7445], ["O", 0.2766, 0.1891, 0.8141], ["O", 0.8321, 0.9476, 0.8336], ["Sm", 0.9961, 0.321, 0.6696], ["Sm", 0.6745, 0.688, 0.9385], ["Sm", 0.7993, 0.2925, 0.7993], ["O", 0.8192, 0.1233, 0.9587], ["Sm", 0.9832, 0.7389, 0.9052], ["O", 0.7791, 0.5298, 0.9166], ["Al", 0.9077, 0.1184, 0.8469], ["O", 0.3681, 0.3544, 0.7043], ["O", 0.5518, 0.5746, 0.8993], ["Al", 0.421, 0.538, 0.8712], ["Sm", 0.8238, 0.9538, 0.6778], ["O", 0.5091, 0.0169, 0.9637], ["O", 0.2128, 0.7758, 0.6969], ["O", 0.4818, 0.702, 0.8025], ["O", 0.9858, 0.4865, 0.6448], ["Al", 0.3658, 0.2219, 0.6808], ["Al", 0.757, 0.1148, 0.7398], ["Sm", 0.3626, 0.3681, 0.9263], ["Sm", 0.6643, 0.4468, 0.8752], ["O", 0.4016, 0.9837, 0.7839], ["Al", 0.8053, 0.4839, 0.9504], ["O", 0.5776, 0.9056, 0.6873], ["O", 0.9496, 0.2797, 0.8318], ["Sm", 0.5332, 0.9373, 0.8763], ["O", 0.8263, 0.645, 0.9644], ["O", 0.8097, 0.141, 0.6464], ["O", 0.1496, 0.6061, 0.7471], ["O", 0.6664, 0.3297, 0.6447], ["O", 0.128, 0.886, 0.8178], ["O", 0.8697, 0.1541, 0.7696], ["Al", 0.022, 0.1419, 0.7606], ["O", 0.1484, 0.8983, 0.8765], ["Al", 0.0039, 0.8977, 0.7282], ["Sm", 0.0011, 0.6635, 0.6715], ["Sm", 0.9755, 0.1014, 0.9271], ["O", 0.4486, 0.4409, 0.7899], ["O", 0.5048, 0.2782, 0.9094]]}, "definitions": "The barrier for holes is the channel's valence edge less the insulator's, and that for electrons is the insulator's conduction edge less the channel's. By our own rule, the glass's valence edge passes over one filled level for every 20 anions, which in oxides usually puts it 0.2 to 0.7 eV under the highest, and with nitrogen can put it further. Its conduction edge passes over up to as many empty levels that are spread over fewer than ten atoms.", "run_times": ["r²SCAN and HSE06 on the channel's crystal in our DFT code (4 atoms): 11 s on 16 vCPUs (Intel Xeon).", "melt, quench and vibrations of the glass with PET-MAD, 6 runs (110 atoms): 822 to 924 s each on 4 vCPUs (Intel Xeon).", "r²SCAN relaxation of the glass in our DFT code, 6 runs (110 atoms): 108 to 467 s each on 16 vCPUs (AMD EPYC, Intel Xeon).", "levels of the glass in our DFT code, once with HSE06 and twice with dielectric-dependent PBE0, 6 runs (110 atoms): 284 to 416 s each on 16 vCPUs (Intel Xeon).", "melt and quench of the insulator on the channel with PET-MAD, 10 runs (297 atoms): 1,193 to 1,898 s each on 16 vCPUs (AMD EPYC).", "r²SCAN relaxation of the stack in our DFT code, 10 runs (387 atoms): 485 to 856 s each on 16 vCPUs (AMD EPYC, Intel Xeon)."]}